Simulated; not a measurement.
{"formula": "TiCoNiGa", "space_group": "F-43m", "property": "magnetic ground state among collinear orders", "method": {"name": "r²SCAN", "program": "dft", "known_error": "On metals of V to Ni other than oxides and halides in our tests, it told rightly whether a magnet has a net moment or is an antiferromagnet in 82 of 96, made strong magnets' net moments 14% too large on average, and gave moments to 13 of 22 that have no magnetic order. Its competing phases and elements may have used any of our builds. Put on one zero, their energies agreed within 0.13 meV per atom in nine of ten, but about one magnetic run in fifty ended in another state."}, "notes": ["The moments are spins alone, and a site's is that within a sphere whose radius is about 0.4 of its atom's shortest bond.", "The polarisation is averaged over about 0.1 eV.", "In our tests r²SCAN made most magnetic metals' net moments too large, a few by over half. A weak moment can be several times too large, and even a large one may not be real."], "caution": "Some of these results are doubtful; see the notes after them.", "values": {"magnetic_order": "ferromagnetic", "kind_of_order_is_decided_in_this_method": true, "net_moment_μB_per_formula_unit": 2.0, "magnetisation_T": 0.47, "site_moments_μB": {"Ti": 0.04, "Co": 1.41, "Ni": 0.61}, "spin_polarisation_at_fermi_level_percent": 90, "whole_band_gap_of_the_insulating_spin_eV": 0.48, "list_of_orders": [{"order": "parallel spins", "energy_meV_per_magnetic_atom": 0}, {"order": "spins opposed in 1/6 of the Co–Ni pairs at 2.92 Å and 1/3 of the Co–Co pairs at 4.13 Å (0.4 μB on Ni)", "energy_meV_per_magnetic_atom": 25}, {"order": "spins opposed in 2/3 of the Co–Co pairs at 4.13 Å (0.1 μB on Ni)", "energy_meV_per_magnetic_atom": 27}]}, "structure": {"cell": {"a": 5.845}, "sites": [["Ti", "4a", 0, 0, 0], ["Co", "4c", 0.25, 0.25, 0.25], ["Ni", "4d", 0.75, 0.75, 0.75], ["Ga", "4b", 0.5, 0.5, 0.5]], "relaxed_in": "r²SCAN", "starting_structure": "a calculated one from the Open Quantum Materials Database"}, "ground_state": {"method": "r²SCAN", "program": "dft", "energy_above_hull_meV_per_atom": 0}, "notes_on_the_results": {"notes": ["By their coarse meshes of k-points, the list's energies can be several meV off.", "This is the lowest state found from eight collinear starts. The list's distances and energies, per Co or Ni atom, are from rougher runs with fewer k-points, on the structure relaxed from parallel spins. With the two compared states relaxed and with the full k-points, the best other state of short period (spins opposed in 2/3 of the Co–Co pairs at 4.13 Å) lies 26 meV per Co or Ni atom higher. An order that turns over less often, as with two layers up and two down, or unevenly, as with one spin in four, lies closer to parallel spins, at +21 meV per Co or Ni atom with the full k-points, but isn't counted as the best other state. The list leaves out further states, from +33 up.", "It is a half-metal, with its gap in the minority spin. The polarisation's average reaches an edge of that gap, so the polarisation isn't a half-metal's 100% in the other spin, and the crystal may only be near one."]}}